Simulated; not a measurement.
{"formula": "Zn2V3O8", "space_group": "R-3m", "property": "band gap", "method": {"name": "HSE06, without phonons or spin–orbit coupling", "program": "dft", "known_error": "In our tests on seven magnetic oxides of Ti or V, HSE06's gap was 0.9 to 2.2 eV wider than the measured one."}, "notes": ["Whether the gap is direct is judged in the zone of the magnetic cell, which is twice as large as the crystal's primitive cell and folds its bands.", "Excitations within a partly filled d shell can absorb light far below this gap.", "The remaining notes are on the crystal's structure and ground state.", "r²SCAN+U can choose the wrong magnetic order, or give one to a crystal that really has none.", "A U can give moments to a compound with one d electron that really has none, as it does the metal SrVO₃, and VO₂, whose ions really pair."], "caution": "The crystal's structure or ground state is in some doubt; see the notes after the results.", "structure": {"cell": {"a": 5.85, "c": 14.28}, "sites": [["Zn", "6c", 0, 0, 0.3809], ["V", "9d", 0.5, 0, 0.5], ["O", "6c", 0, 0, 0.2434], ["O", "18h", 0.1561, 0.8439, 0.0989]], "relaxed_in": "r²SCAN+U (U = 1 eV on V)", "starting_structure": "a calculated one from the Alexandria database"}, "values": {"band_gap_eV": 2.65, "gap_type": "indirect", "least_direct_gap_eV": 2.75, "sizes_of_the_largest_moments_within_atomic_spheres_μB": {"V": 0.82}}, "ground_state": {"method": "r²SCAN+U", "program": "dft", "energy_above_hull_meV_per_atom": 68, "band_gap_eV": 1.13, "magnetic_order": "antiferromagnetic"}, "notes_on_the_results": {"notes": ["The remaining notes are on the crystal's structure and ground state.", "Another structure of this formula, one from the Materials Project in space group P31c, lies 40 meV per atom below the crystal."]}, "run_times": {"this_property": ["HSE06 single point with band energies (26 atoms, 36 k-points, bands at 4 k-points, spin-polarised): 68 s on 16 vCPUs (AMD EPYC)."]}}